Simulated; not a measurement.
{"formula": "NiWO4", "space_group": "P2/c", "property": "barrier to an ion's migration", "of": {"ion": "Ni", "charge": 2, "mechanism": "vacancy", "path": "the easiest"}, "method": {"name": "r²SCAN+U (U = 2.4 eV on Ni and 3 eV on W) in a supercell, on paths from nudged elastic bands in the learned potential PET-OMat", "program": "The DFT code, with UPET 0.3.1 and ASE 3.30 for the paths"}, "notes": ["The barrier is the least energy, above the lowest form of one isolated vacancy, at which the hops that were found join into an endless path. The energy to make the vacancy, its binding to other defects, and zero-point motion are left out.", "The potential's own figures and the size corrections come from structures that the learned potential PET-OMat relaxed and DFT didn't. The potential was trained on PBE, and has no notion of charge.", "Each energy has its own size correction, for the strain between the defect and its periodic copies, which the potential finds in a cell of 288 atoms. By a sum over point charges, the charge's interaction with its copies makes the barrier too high by about 1.8 eV divided by the static permittivity, which wasn't calculated.", "The search follows a limited number of forms and hops, and can miss a lower path.", "Fixed settings of the search for hops, unless a run says otherwise: BFGS relaxes the defect's forms to 0.015 eV/Å or for 150 steps, whichever comes first. Each hop is first relaxed halfway along, in up to 5 of the roomiest ways past the atoms in between. Only hops that may bear on a barrier, and a few more, get a band, by one of those ways. Another way gets one only if its middle lies below that band's top, so a lower way can be missed. A band starts with 5 to 9 images between its ends, and has springs of 1 eV/Å² and the improved tangent. FIRE moves it to 0.3 eV/Å or for 25 steps, and then, with its top image climbing and looser limits for the others, to 0.04 eV/Å or for 80 steps. A band that passes a resting place is split there. A top image that hasn't settled is then moved on its own, by BFGS. A hop is given up if its ends relax to other places, if over 0.12 eV/Å is left on its top image, or if an atom jumps over 2.2 Å between images. In a larger cell BFGS relaxes each form and saddle to 0.01 eV/Å or for 110 steps, with a saddle kept from moving along its band. Any band still running 120 minutes into the search is stopped, and so is any relaxation at 180 minutes.", "Fixed settings of DFT's correction of a hop: it takes up to 10 quasi-Newton steps, which start from the potential's force constants and move no atom over 0.2 Å. They end once the next is predicted to change the energy by under 0.02 eV, or 0.06 after the last that is allowed, and that change is added. A saddle whose first forces reach 0.15 eV/Å (rms) is also tested by a step off it, if any step is left.", "The values leave out spin–orbit coupling.", "The remaining notes are on the crystal's structure and ground state.", "In our tests on oxides of divalent Mn or Ni, the gap in r²SCAN with a U was mostly too narrow, by up to 1.8 eV.", "r²SCAN+U can choose the wrong magnetic order, or give one to a crystal that really has none."], "caution": "Some of these results are doubtful; see the notes after them.", "structure": {"cell": {"a": 4.611, "b": 5.674, "c": 4.918, "beta": 89.97}, "sites": [["Ni", "2e", 0, 0.158, 0.25], ["W", "2f", 0.5, 0.6799, 0.25], ["O", "4g", 0.2421, 0.1227, 0.5967], ["O", "4g", 0.2809, 0.392, 0.068]], "relaxed_in": "r²SCAN+U (U = 2.4 eV on Ni and 3 eV on W)", "starting_structure": "a measured one from the Crystallography Open Database"}, "values": {"barrier_eV": 1.91, "path_crosses_the_crystal": "along c", "hops_calculated_in_DFT": [{"between": "two Ni sites", "length_Å": 3.04, "direction": "in the bc plane", "saddle_above_the_lowest_form_eV": 1.91}], "neighbours_of_the_moving_ion": {"at_the_limiting_saddle": "2 O at 1.76 Å", "nearest_other_atom_there": "O at 2.20 Å", "nearest_O_there_had_they_not_moved": "1.40 Å", "nearest_O_when_it_is_on_its_lattice_site": "6 at 2.05 to 2.09 Å"}, "size_correction_in_the_barrier_eV": -0.14, "by_the_learned_potential_alone": {"barrier_eV": 1.92, "energies_along_the_limiting_hop_without_size_correction_eV": [0.0, 0.57, 1.69, 2.06, 1.74, 0.61, 0.0], "limiting_hop_bows_by_Å": 0.0}}, "ground_state": {"method": "r²SCAN+U", "program": "dft", "energy_above_hull_meV_per_atom": 0, "magnetic_order": "antiferromagnetic"}, "notes_on_the_results": {"notes": ["The supercell has 48 atoms and repeats every 7.5 Å, with the crystal's lattice held. The vacancy is made by removing Ni²⁺, against a uniform background charge, so no polaron goes with it.", "The supercell's net moment is 2.0 μB with the vacancy at rest, and 2.0 at the saddle, where the moving Ni has 1.6. Each was started from one pattern of spins, and other states of the spins or orbitals, which weren't searched, could shift the barrier. Hops that differ only in the spins of their two sites count as one, so another of them may be lower.", "On the potential's vacancy and saddle, r²SCAN+U found forces of 0.20 eV/Å (rms). Relaxing them in r²SCAN+U moved atoms by up to 0.05 Å. That took 1 step for the vacancy and 1 step for the saddle.", "Of 4 candidate hops, the potential has a finished band for each. With no correction for the cell's size, it has the limiting hop's top at 2.06 eV. The lowest hops that this calculation left to the potential are one of 4.61 Å along a, with its top at 3.00 eV; one of 4.92 Å along c, at 3.31 eV; one of 4.59 Å in the bc plane, at 3.33 eV.", "By the potential alone, on structures that it relaxed and with its size corrections, joining hops into one network in the ac plane takes 0.58 eV more than its own easiest path. The search tries no hop longer than 5.0 Å, and that network's highest hop is nearly that long, so it may have missed a lower path.", "Joining hops into one network in all three directions takes 2.66 eV, by a calculation that rests partly on structures which only the potential relaxed. The search tries no hop longer than 5.0 Å, and the 2.66 eV hop is nearly that long, so it may have missed a lower path.", "For such a defect a potential can be much farther from DFT than for a simple ion in a salt. To the potential this lattice is squeezed, with a mean pressure of 7.5 GPa, which can shift its own values. PET-OMat learned the oxides and fluorides of Ni and W with a Hubbard U. PET-OMat takes no spins as input, and learned mostly from parallel ones.", "In the supercell the potential has 2.06 eV for the saddle that limits its own easiest path, and on the same structures, with no atom moved, a second potential, MACE-MPA-0, has 2.17 eV."]}, "run_times": {"this_property": ["The learned potential PET-OMat, relaxations and nudged elastic bands for a vacancy's hops, then single points of the smaller cell in MACE-MPA-0 (47 atoms, at least 4 paths, minima and saddles relaxed again with 287 atoms): 4.9 min on 16 vCPUs (AMD EPYC).", "The learned potential PET-OMat, finite-difference Hessian to precondition DFT's steps, 2 runs (47 atoms): 43 to 45 s each on 4 vCPUs (AMD EPYC).", "r²SCAN+U single point, 5 runs (47 atoms, 1 k-point, spin-polarised, charged cell): 22 to 36 s each on 4 vCPUs (AMD EPYC), summing to 2.5 min.", "Together these used 94 vCPU-minutes."]}}